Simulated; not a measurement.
{"formula": "Pb3O2(CO3)", "space_group": "Pnma", "property": "spin–orbit splittings at the band edges", "method": {"name": "r²SCAN with spin–orbit coupling", "program": "dft", "known_error": "In our tests on 11 semiconductors with no atom heavier than tellurium, r²SCAN's split-off energies were typically 5% under the measured ones (in Carrier and Wei, arXiv:cond-mat/0403409), while its gaps are usually too narrow, and its spin splittings have had only one test against measurement (Sakano et al., arXiv:1205.3005)."}, "notes": ["The bands, and so the gap, were made self-consistent with spin–orbit coupling, with no atom moved.", "The crystal has an inversion, which with time reversal keeps every level twofold, so no band's spins are split.", "Coordinates of k are in the reciprocal axes of the conventional cell.", "The remaining notes are on the crystal's structure and ground state.", "The gap in r²SCAN+rVV10 is typically 20 to 30% too narrow, by our tests.", "With spin–orbit coupling a gap in r²SCAN+rVV10 is usually too narrow, so it needn't be nearer the real one than the gap without."], "caution": "The crystal's structure or ground state is in some doubt; see the notes after the results.", "structure": {"cell": {"a": 22.037, "b": 9.07, "c": 5.716}, "sites": [["Pb", "4c", 0.072, 0.25, 0.2079], ["Pb", "4c", 0.1857, 0.25, 0.7056], ["Pb", "8d", 0.0689, 0.5237, 0.709], ["Pb", "8d", 0.1753, 0.5492, 0.2072], ["C", "4c", 0.2949, 0.25, 0.2044], ["C", "4c", 0.4654, 0.25, 0.7327], ["O", "4c", 0.0221, 0.25, 0.7041], ["O", "4c", 0.3546, 0.25, 0.1983], ["O", "8d", 0.0617, 0.626, 0.202], ["O", "8d", 0.1291, 0.0978, 0.9547], ["O", "8d", 0.1288, 0.0984, 0.4579], ["O", "8d", 0.2329, 0.6256, 0.707]], "relaxed_in": "r²SCAN+rVV10", "starting_structure": "a measured one from the Crystallography Open Database"}, "values": {"r²SCAN_gap_without_the_coupling_eV": 2.91, "r²SCAN_gap_with_the_coupling_eV": 2.76, "valence_top_at": "near k = (0, 0.5, 0.12)", "conduction_bottom_at": "near k = (0, 0, 0.33)", "valence_spin_splitting_meV": 0, "valence_spin_splitting_coefficient_α_eV_Å": 0, "conduction_spin_splitting_meV": 0, "conduction_spin_splitting_coefficient_α_eV_Å": 0}, "ground_state": {"method": "r²SCAN+rVV10", "program": "dft", "energy_above_hull_meV_per_atom": 9, "magnetic_order": "none"}, "notes_on_the_results": {"notes": ["Without the coupling, neither edge is a threefold level that lies clear of the other bands, so no split-off energy is given.", "The remaining notes are on the crystal's structure and ground state.", "The ground state's band edges weren't searched for again with spin–orbit coupling, so its gap with that may be too wide."]}, "run_times": {"this_property": ["r²SCAN single point, 2 runs (72 atoms): 83 s (12 k-points) and 2.2 min (32 k-points) on 4 vCPUs (Intel Xeon).", "r²SCAN single point with band energies (72 atoms, 12 k-points, bands at 35 k-points): 74 s on 16 vCPUs (Intel Xeon).", "r²SCAN single point with band energies (72 atoms, 12 k-points, bands at 17 k-points): 69 s on 4 vCPUs (Intel Xeon 6975P-C).", "r²SCAN+SOC single point with band energies (72 atoms, 12 k-points, with a search for the band edges over many further k-points): 80 s on 16 vCPUs (AMD EPYC).", "Together these used 60 vCPU-minutes."]}}